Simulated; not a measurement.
{"formula": "Ba2Mg3Ga2", "space_group": "C2/m", "property": "Bader charges", "method": {"name": "r²SCAN, with Bader's analysis of the density", "program": "our DFT code", "known_error": "In our tests on over 100 crystals, our DFT code's and VASP's mean charges of an element differed by 0.01 e in the median, and by about 0.3 e at most, in perchlorates, where our DFT code's match a calculation with all the electrons."}, "notes": ["Sites are numbered by element in the order of the structure's list, and are given only where an element's atoms differ by 0.05 e or more.", "A Bader charge is not an oxidation state: in a salt it's usually smaller, and in an alloy it also counts how the atoms share the space.", "Our own script averages the atoms' charges, and gives any maximum of the density on a bond between two like atoms of a non-metal or metalloid to those atoms.", "Electrons between the atoms, as in an electride, count as an atom's unless the density has a maximum there."], "values": {"mean_charges_e": {"Ba": 1.1, "Mg": 1.1, "Ga": -2.75}, "charges_of_unlike_sites_e": {"Mg1": 0.97, "Mg2": 1.16}, "mean_basin_volumes_Å3": {"Ba": 32.2, "Mg": 13.9, "Ga": 52.7}}, "structure": {"cell": {"a": 11.806, "b": 4.769, "c": 7.672, "beta": 102}, "sites": [["Ba", "4i", 0.3883, 0, 0.6294], ["Mg", "2a", 0, 0, 0], ["Mg", "4i", 0.3053, 0, 0.1007], ["Ga", "4i", 0.1208, 0, 0.7373]], "relaxed_in": "r²SCAN", "starting_structure": "a calculated one from the Alexandria database"}, "ground_state": {"method": "r²SCAN", "program": "our DFT code", "energy_above_hull_meV_per_atom": 45, "magnetic_order": "none"}, "run_times": {"this_property": ["Our DFT code, r²SCAN single point with Bader charges (7 atoms, 512 k-points): 10 s on 16 vCPUs (AMD EPYC)."]}}